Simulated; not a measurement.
{"formula": "K3Pa2UN6", "space_group": "C2/m", "property": "altermagnetism and spin splitting", "method": {"name": "r²SCAN", "program": "dft", "known_error": "Its classing of a given order agreed with a second analysis for all 137 antiferromagnets in our tests, so it is as sure as the calculated order and structure."}, "notes": ["These values belong to the calculated collinear order, which may well not be the real one, and another order would have others.", "The values leave out spin–orbit coupling.", "The remaining notes are on the crystal's structure and ground state.", "Few compounds of Pa have been made, so a missing competing phase is likelier than usual.", "A partly filled 5f shell has several states in r²SCAN, and a calculation can end in one that is up to 0.1 eV per atom above the lowest, with another gap and another ranking of the magnetic orders. In our tests against measurement, r²SCAN bound U₂N₃ too strongly, by 0.12 to 0.15 eV per atom, though it had UN's formation energy right.", "The moments on uranium are the spins alone, without the orbital moment, which opposes the spin and is usually as large or larger. The real moments on uranium, and their order, may be quite different, or they may vanish.", "r²SCAN puts the filled 5f levels of uranium too high and the empty ones too low, so the real gap may be much wider than r²SCAN's.", "With spin–orbit coupling a gap in r²SCAN is usually too narrow, so it needn't be nearer the real one than the gap without.", "r²SCAN can choose the wrong magnetic order, or give one to a crystal that really has none."], "caution": "The crystal's structure or ground state is in some doubt; see the notes after the results.", "values": {"is_altermagnet": false, "largest_spin_moment_within_a_sphere_μB": 0.93}, "structure": {"cell": {"a": 6.201, "b": 10.741, "c": 6.705, "beta": 107.95}, "sites": [["K", "2a", 0, 0, 0], ["K", "4g", 0, 0.335, 0], ["Pa", "4h", 0, 0.1667, 0.5], ["U", "2d", 0, 0.5, 0.5], ["N", "4i", 0.2234, 0, 0.6606], ["N", "8j", 0.2187, 0.3349, 0.6609]], "relaxed_in": "r²SCAN", "starting_structure": "a calculated one from the Alexandria database"}, "ground_state": {"method": "r²SCAN", "program": "dft", "energy_above_hull_meV_per_atom": 0, "magnetic_order": "antiferromagnetic", "kind_of_order_is_decided_in_this_method": false}, "notes_on_the_results": {"notes": ["In the calculated order, spins are parallel out to 6.20 Å, and opposed in all of the U–U pairs at 6.70 Å and in all at 7.60 Å. The real crystal's pattern can be another.", "It isn't an altermagnet, since a translation takes one spin's atoms to the other's, which makes the two spins' bands the same at every k-point. None of the orders that were searched is one.", "The remaining notes are on the crystal's structure and ground state.", "The magnetic order is undecided, since the lowest states are too close to rank with confidence.", "The gap depends on the order: in r²SCAN and on the same k-points, another state, with a net moment of 1.0 μB per formula unit, has a gap that is 0.11 eV narrower."]}}